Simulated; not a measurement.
{"formula": "MoCuAl2", "space_group": "Cmmm", "property": "relaxed structure and formation energy", "method": {"name": "r²SCAN", "program": "dft", "known_error": "On alloys and other crystals with few anions or none in our tests, it missed measured formation enthalpies by 0.05 eV per atom and volumes by 1.5% on average. Its competing phases and elements may have used any of our builds. Put on one zero, their energies agreed within 0.13 meV per atom in nine of ten, but about one magnetic run in fifty ended in another state."}, "notes": ["A learned potential took the relaxation's first steps, and DFT finished it. No distortion of lower symmetry was looked for, except any that an order of spins or orbitals brings, so the crystal may be unstable against one.", "The hull is built from a list of measured and predicted phases of these elements, in the same method. Most of those were relaxed by a learned potential and then loosely by DFT, which in a few left the potential's cell as it was.", "In our tests the cohesive energies of 22 transition metals missed by 0.4 eV per atom on average, and a compound carries its elements' errors in proportion.", "The states at the Fermi level are averaged over about 0.1 eV.", "The formation energy is relative to bcc Mo, fcc Cu and fcc Al."], "values": {"formation_energy_eV_per_atom": -0.188, "energy_above_hull_meV_per_atom": 126, "cohesive_energy_eV_per_atom": 4.36, "band_gap_eV": 0.0, "states_at_fermi_level_per_eV_per_atom": 0.36, "unenhanced_sommerfeld_coefficient_mJ_per_K2_per_mol_of_atoms": 0.84, "density_g_per_cm3": 6.21, "volume_Å3_per_atom": 14.28, "magnetic_order": "none", "dimensions_of_bonding": 3, "is_polar": false, "nearest_neighbours_Å": {"Cu–Al": 2.68, "Mo–Al": 2.68}, "neighbours": {"Mo": "8 Al at 2.68 Å, 2 Mo at 2.80 Å and 2 Cu at 2.85 Å [cuboctahedron]", "Cu": "8 Al at 2.68 Å, 2 Cu at 2.80 Å and 2 Mo at 2.85 Å [cuboctahedron]", "Al": "4 Mo at 2.68 Å, 4 Cu at 2.68 Å and 4 Al (2 at 2.80 and 2 at 2.85 Å) [cuboctahedron]"}, "lowest_mixture_of_other_formulas": [{"formula": "Mo2CuAl5", "space_group": "P-4m2", "share_of_atoms": 0.629, "formation_energy_eV_per_atom": -0.358, "structure_is_from": "our own calculations"}, {"formula": "Cu9Al4", "space_group": "P-43m", "share_of_atoms": 0.248, "formation_energy_eV_per_atom": -0.23, "structure_is_from": "the Materials Project"}, {"formula": "Mo3Al", "space_group": "Pm-3n", "share_of_atoms": 0.124, "formation_energy_eV_per_atom": -0.257, "structure_is_from": "the Materials Project"}], "energy_above_that_mixture_meV_per_atom": 126}, "structure": {"cell": {"a": 5.692, "b": 7.169, "c": 2.799}, "sites": [["Mo", "2a", 0, 0, 0], ["Cu", "2b", 0.5, 0, 0], ["Al", "4f", 0.25, 0.25, 0.5]], "relaxed_in": "r²SCAN", "before_relaxation": {"source": "a calculated one from the Alexandria database", "space_group": "Cmmm", "cell": {"a": 5.711, "b": 7.271, "c": 2.811}, "sites": [["Mo", "2a", 0, 0, 0], ["Cu", "2b", 0.5, 0, 0], ["Al", "4f", 0.25, 0.25, 0.5]]}}, "notes_on_the_results": {"notes": ["Another structure of this formula, one from the Materials Project in space group I4/mmm, lies 69 meV per atom above the crystal.", "No lower state came from starting with parallel or opposed spins."]}, "run_times": {"relaxation_and_ground_state": ["The learned potential PET-MAD, first guess at the structure, which DFT may not use (4 atoms): 8 s on 4 vCPUs (AMD EPYC).", "r²SCAN single point, 10 runs: from 7 s (4 atoms, 576 k-points, light settings) to 24 s (8 atoms, 288 k-points, spin-polarised, light settings) on 4 vCPUs (Intel Xeon), summing to 2.4 min.", "r²SCAN relaxation (4 atoms, 704 k-points, 6 steps): 17 s on 4 vCPUs (Intel Xeon).", "r²SCAN relaxation (4 atoms, 3,744 k-points, 5 steps): 15 s on 16 vCPUs (Intel Xeon).", "r²SCAN single point with band energies (4 atoms, 784 k-points, bands at 557 k-points): 16 s on 4 vCPUs (Intel Xeon).", "Together these used 16 vCPU-minutes."]}}